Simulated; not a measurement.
{"formula": "Ni2CuAl3", "space_group": "P4/mmm", "property": "surface energy and work function", "of": {"face": "(1 0 0)", "terminations": ["Ni2Cu, with 3 Al at 1.45 Å beneath it as cut", "3 Al, with Ni2Cu at 1.45 Å beneath it as cut"]}, "method": {"name": "r²SCAN on a slab", "program": "dft", "known_error": "In our r²SCAN tests, work functions were 0.2 eV too low on average and up to 0.7 (37 faces of 16 crystals), and five elements' mean surface energies within 21% of measurement; compounds' are untested."}, "notes": ["The slab has no spin, so any moment that Ni would take up at the face is left out.", "The surface stress is rough: in our test on one face of a metal, it went from 0.8 to 1.9 N/m with the mesh and the thickness.", "The slab's two sides differ, so its energy and stress are their means, and any pair of numbers is in the order of the terminations.", "The slab is bare and stoichiometric. A learned potential (PET-OMat) chose its cut and starting positions, from which r²SCAN relaxed it, with its middle held. A reconstruction may have been missed, and no other thickness was tried."], "structure": {"cell": {"a": 2.896, "c": 8.65}, "sites": [["Ni", "2g", 0, 0, 0.3361], ["Cu", "1a", 0, 0, 0], ["Al", "1d", 0.5, 0.5, 0.5], ["Al", "2h", 0.5, 0.5, 0.1766]], "relaxed_in": "r²SCAN", "starting_structure": "a calculated one from the Alexandria database", "slab": {"atoms": 30, "thickness_A": 14.5, "surface_cell": {"a": 2.9, "b": 8.65, "gamma": 90.0}}}, "values": {"mean_surface_energy_J_per_m2": 2.31, "work_function_eV": [4.58, 4.07], "mean_tensile_surface_stress_averaged_over_directions_N_per_m": 2.1, "outer_atoms_move_out_from_slab_middle_A": [{"Ni": -0.13, "Cu": -0.07}, {"Al": {"least": -0.09, "greatest": 0.03}}]}, "ground_state": {"method": "r²SCAN", "program": "dft", "energy_above_hull_meV_per_atom": 13, "magnetic_order": "none"}, "notes_on_the_results": {"notes": ["The cut breaks 31.9 Ni–Al (2.47 to 2.49 Å), 16.0 Cu–Al (2.55 Å), 12.0 Al–Al (2.90 Å), 8.0 Ni–Ni (2.90 Å) and 4.0 Cu–Cu (2.90 Å) bonds per nm², for the two new faces together.", "Another cut of this face gives 2.26 J/m².", "Another cut of this face gives 2.24 J/m²."]}, "run_times": {"this_property": ["The learned potential PET-OMat, first guess at the structure, which DFT may not use (6 atoms): 8 s on 4 vCPUs (AMD EPYC).", "The learned potential PET-OMat, screening and relaxations of candidate slabs, 3 runs (at most 112 atoms): from 24 s (1 face) to 3.5 min (14 faces) on 16 vCPUs (AMD EPYC), summing to 4.9 min.", "r²SCAN relaxation in a fixed cell, 6 runs (cell with vacuum): from 11 s (12 atoms, 169 k-points, 4 steps) to 3.1 min (60 atoms, 39 k-points, 5 steps) on 16 vCPUs, summing to 5.5 min.", "r²SCAN single point, 8 runs: from 12 s (12 atoms, 1,520 k-points) to 2.0 min (60 atoms, 70 k-points, cell with vacuum) on 16 vCPUs (AMD EPYC), summing to 5.9 min.", "r²SCAN single point, 4 runs: from 13 s (6 atoms, 2,888 k-points) to 31 s (6 atoms, 3,136 k-points) on 4 vCPUs (AMD EPYC), summing to 89 s.", "Together these used 4.4 vCPU-hours.", "These runs were for 6 cuts of its faces together."]}}